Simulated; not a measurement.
{"material": "amorphous SiO₂/largely crystalline HfO₂ with an oxide layer of 75% Dy and 25% Ca", "family": "dipole layers between amorphous silica and largely crystalline hafnia", "design": {"dopant": "Ca", "codopant": "Dy", "share": 75}, "added_cations_1e14_per_cm2": {"Ca": 1.81, "Dy": 5.44}, "method": "Learned potentials made this structure. NEP89 quenched the two films, and PET-MAD relaxed them, and then, with every mass set to 25 u, melted the middle of the stack at 5000 K, held it at 3200 K for 4.5 ps, cooled it to 1400 K in 9 ps and then to 100 K, and relaxed it. r²SCAN in our DFT code at 500 eV (PAW, Γ point, dipole correction) then relaxed it for up to 12 steps, towards 0.12 eV/Å. Atoms tagged 0 stayed where the potentials put them, and those tagged 2 moved as one body. The undoped stacks' and crystalline oxides' values were calculated beforehand in our DFT code, with the same PAW files. A threshold shift is the vacuum step of a blank, which is the same stack with a layer of HfO₂, less this stack's. The learned potential is poor for open 4f shells, so it melted Y in place of Dy, and only the DFT relaxation tells the two apart. There Dy is trivalent, with its 4f electrons held in the core, so their levels are left out of the gap.", "check_against_measurements": "This method missed its check: for six elements, differences between mean shifts were 0.32 V off, where 0.25 was allowed and predicting no change gives 0.44. That supports a large change's direction, and not its size. The other quantities are unchecked. No measured shift was compared for Ca. Measured with Dy alone, in other stacks: about −0.25 V from a 1 nm cap, of which an unknown share reached the interface (Van Elshocht et al., Journal of Vacuum Science and Technology B 27, 209, 2009).", "limits": "There is no silicon channel, gate metal or fixed charge, and the layer was put at the interface by hand. The potentials have no explicit long-range electrostatics. PET-MAD's energies favour large dipoles more than r²SCAN's do, so it probably exaggerates differences between layers. The slab's free faces can set its gap. The melt's height is fixed by an assumed volume for each oxide, which the added thickness mostly repeats.", "note": "This is one small glass. Its step scatters from glass to glass by 0.6 to 1.2 V, depending on the layer, so only the mean of many is a prediction. A state's shares are as our DFT code divides it among the atoms, and another division would give other shares.", "caution": "Some of these results are doubtful; see the notes after them.", "zero_of_the_shifts": "The blank only adds HfO₂ to HfO₂, which should shift nothing, yet its vacuum step lies 0.26 ± 0.05 V from that of the stack with no layer, for an unknown cause. So the zero of these shifts is unsure by about that much, and those from the blank were mostly more negative than the measured ones.", "threshold_shift_of_all_cells_V": {"mean": -0.595, "standard_error": 0.078, "cells": 128, "mean_from_the_stack_with_no_layer": -0.33}, "r2SCAN": {"vacuum_step_hafnia_less_silica_eV": -1.246, "slab_gap_eV": 3.979, "highest_filled_state_shares": {"O": 0.95, "Si": 0.02, "Hf": 0.0, "Dy": 0.02, "Ca": 0.0}, "lowest_empty_state_shares": {"O": 0.39, "Si": 0.0, "Hf": 0.61, "Dy": 0.0, "Ca": 0.0}, "threshold_shift_V": -0.02, "largest_force_left_eV_per_angstrom": 0.095, "dopants": {"Ca": {"effective_coordination_number": 4.82, "oxygen_bond_angstrom": 2.308, "share_of_its_oxygens_on_Si": 0.55, "share_of_its_oxygens_on_Hf": 0.45}, "Dy": {"effective_coordination_number": 5.5, "oxygen_bond_angstrom": 2.273, "share_of_its_oxygens_on_Si": 0.39, "share_of_its_oxygens_on_Hf": 0.61}}, "Si_O_Si_bridges": 43, "oxygens_on_one_Si": 10, "O_O_bonds": 0}, "structure_from_the_learned_potentials": {"cell_angstrom": [10.5, 10.5, 29.0], "elements": "O O Si O O O O O O Si Si O Si Si Si O O O Si O O O Si O O O Si Si O O Si O O O Si O Si O O Si O O O O O Si O Si O Si Si O O Si Si Si O O O O O Si O O O O Si Si O O O O Hf O O Hf Hf O O Hf O O O Hf O O O O O O O O O Hf O O O Hf Hf O O Hf O Hf O O Hf O Hf O Hf O O O Hf O Hf Hf O O O O O Hf Hf O Hf Hf Hf Hf O O O O O O Hf O O O O Hf O O O Dy O Ca Dy O Dy O O O Dy Ca O O O O O Dy Dy", "tags": "0111101110000010111110111110000101101110001000100110001101101110110101012112212111112221121122221122211112222121211112222211211211111122112222221111111111111111111", "positions_angstrom": [[4.499, 5.243, 8.016], [2.048, 2.589, 9.608], [6.76, 4.504, 11.507], [6.923, 7.667, 12.798], [4.101, 8.414, 12.14], [5.368, 9.921, 7.845], [10.451, 5.063, 13.425], [8.482, 9.507, 11.984], [10.416, 5.86, 10.618], [0.792, 3.009, 8.666], [7.914, 2.068, 6.392], [8.447, 5.785, 8.525], [2.76, 0.124, 5.651], [0.438, 2.083, 5.881], [8.86, 5.868, 10.117], [2.792, 8.955, 5.238], [1.66, 4.313, 11.723], [8.289, 7.295, 10.555], [1.448, 8.109, 13.486], [8.297, 4.65, 11.052], [1.538, 6.882, 12.418], [0.823, 3.657, 5.497], [4.589, 8.38, 10.597], [5.821, 1.146, 9.796], [1.737, 5.351, 16.095], [0.04, 0.352, 9.824], [5.761, 0.449, 13.802], [3.788, 9.513, 8.039], [1.086, 4.467, 7.947], [6.609, 2.054, 5.387], [2.963, 7.455, 6.069], [4.155, 6.948, 9.996], [4.731, 3.863, 5.761], [5.894, 0.481, 12.186], [4.617, 5.448, 9.615], [4.02, 1.155, 5.233], [2.679, 3.319, 10.934], [0.19, 7.936, 14.505], [6.161, 8.718, 10.542], [8.201, 5.135, 7.068], [9.337, 1.757, 5.638], [6.716, 5.608, 6.499], [2.904, 8.037, 14.345], [8.079, 3.522, 7.096], [2.84, 0.066, 7.27], [6.01, 0.874, 8.261], [6.083, 5.299, 10.254], [5.057, 2.26, 5.919], [9.622, 5.495, 6.298], [9.743, 1.563, 10.531], [6.599, 1.499, 11.155], [3.342, 8.028, 7.546], [1.396, 0.926, 5.191], [5.08, 5.308, 6.486], [4.424, 8.208, 13.714], [6.776, 6.454, 13.856], [7.493, 1.018, 7.582], [5.234, 9.452, 14.294], [2.906, 2.097, 11.934], [1.676, 6.366, 6.086], [3.813, 4.294, 10.378], [7.519, 8.375, 11.456], [9.962, 2.925, 9.578], [4.261, 6.503, 5.688], [3.627, 9.469, 9.723], [7.93, 6.332, 14.937], [0.707, 5.04, 6.435], [0.66, 5.565, 12.046], [0.707, 1.94, 7.463], [0.071, 1.694, 11.928], [5.08, 1.998, 7.532], [6.494, 5.119, 12.972], [9.026, 4.74, 22.27], [3.765, 7.932, 17.89], [9.162, 10.354, 16.141], [3.774, 2.153, 23.375], [7.274, 2.154, 23.377], [5.462, 2.7, 16.679], [5.523, 6.102, 23.75], [1.976, 9.183, 18.207], [0.198, 10.465, 18.231], [5.441, 7.537, 19.925], [9.03, 7.486, 19.674], [0.323, 1.19, 16.441], [0.27, 8.876, 21.994], [9.027, 3.298, 23.799], [3.774, 8.876, 21.991], [1.854, 2.673, 16.19], [7.346, 2.546, 18.31], [3.778, 6.154, 21.792], [3.886, 5.141, 17.927], [10.454, 5.173, 17.917], [7.268, 8.875, 21.992], [9.019, 9.988, 22.277], [7.272, 6.156, 21.792], [9.02, 0.854, 23.75], [1.987, 5.042, 19.861], [0.285, 6.487, 19.538], [5.522, 9.992, 22.28], [7.278, 3.626, 21.984], [2.023, 3.295, 23.793], [0.113, 1.137, 19.798], [5.552, 10.233, 20.175], [5.537, 3.7, 18.407], [9.067, 5.017, 20.153], [0.274, 6.156, 21.79], [5.527, 4.742, 22.268], [5.523, 0.857, 23.756], [0.271, 7.399, 23.38], [8.948, 10.28, 20.106], [3.772, 7.4, 23.38], [3.389, 2.642, 18.489], [9.018, 8.544, 23.804], [5.438, 5.03, 20.12], [9.046, 3.71, 18.524], [2.042, 7.638, 19.812], [7.266, 6.411, 19.602], [0.272, 2.153, 23.374], [2.022, 6.1, 23.746], [3.776, 3.624, 21.982], [2.022, 0.853, 23.747], [0.27, 0.905, 21.791], [7.06, 7.792, 17.986], [7.274, 1.117, 19.738], [7.269, 7.4, 23.381], [9.316, 2.689, 16.632], [1.911, 4.102, 17.723], [2.022, 9.987, 22.275], [5.518, 8.964, 18.516], [3.706, 6.389, 19.622], [4.11, 10.494, 18.074], [0.58, 2.674, 18.595], [2.066, 0.04, 20.0], [2.008, 10.353, 16.537], [3.78, 0.905, 21.793], [2.022, 8.543, 23.803], [3.9, 1.14, 19.704], [8.994, 2.31, 20.051], [7.27, 0.906, 21.793], [0.274, 3.625, 21.98], [5.519, 8.547, 23.809], [2.026, 4.739, 22.268], [9.023, 6.102, 23.748], [5.525, 3.3, 23.795], [7.274, 4.974, 18.191], [8.949, 9.044, 18.033], [5.181, 6.869, 14.364], [3.605, 6.47, 16.096], [10.167, 6.006, 15.429], [7.283, 0.64, 14.338], [9.462, 10.074, 13.841], [5.541, 2.296, 19.935], [1.215, 9.503, 12.734], [0.284, 1.121, 14.51], [3.671, 1.428, 16.306], [1.151, 2.879, 13.563], [6.242, 2.996, 11.622], [7.037, 10.45, 18.028], [0.464, 7.869, 17.822], [4.662, 1.408, 14.419], [8.158, 1.447, 10.82], [7.463, 1.496, 16.344], [1.74, 0.34, 11.103]]}, "structure_after_r2SCAN": {"cell_angstrom": [10.5, 10.5, 29.0], "elements": "O O Si O O O O O O Si Si O Si Si Si O O O Si O O O Si O O O Si Si O O Si O O O Si O Si O O Si O O O O O Si O Si O Si Si O O Si Si Si O O O O O Si O O O O Si Si O O O O Hf O O Hf Hf O O Hf O O O Hf O O O O O O O O O Hf O O O Hf Hf O O Hf O Hf O O Hf O Hf O Hf O O O Hf O Hf Hf O O O O O Hf Hf O Hf Hf Hf Hf O O O O O O Hf O O O O Hf O O O Dy O Ca Dy O Dy O O O Dy Ca O O O O O Dy Dy", "tags": "0111101110000010111110111110000101101110001000100110001101101110110101012112212111112221121122221122211112222121211112222211211211111122112222221111111111111111111", "positions_angstrom": [[4.499, 5.243, 8.016], [1.983, 2.678, 9.721], [6.72, 4.582, 11.52], [6.777, 7.52, 12.623], [3.989, 8.455, 12.089], [5.368, 9.921, 7.845], [10.327, 5.382, 13.421], [8.299, 9.528, 12.063], [10.372, 6.015, 10.603], [0.792, 3.009, 8.666], [7.914, 2.068, 6.392], [8.447, 5.785, 8.525], [2.76, 0.124, 5.651], [0.438, 2.083, 5.881], [8.822, 5.973, 10.102], [2.792, 8.955, 5.238], [1.609, 4.563, 11.79], [8.241, 7.425, 10.436], [1.376, 8.368, 13.49], [8.256, 4.787, 11.08], [1.428, 7.173, 12.383], [0.823, 3.657, 5.497], [4.516, 8.442, 10.563], [5.842, 1.136, 9.795], [1.476, 5.652, 16.079], [-0.011, 0.419, 9.909], [5.773, 0.427, 13.799], [3.788, 9.513, 8.039], [1.086, 4.467, 7.947], [6.609, 2.054, 5.387], [2.963, 7.455, 6.069], [4.096, 7.025, 9.93], [4.731, 3.863, 5.761], [5.69, 0.652, 12.204], [4.573, 5.52, 9.61], [4.02, 1.155, 5.233], [2.59, 3.503, 11.034], [0.106, 8.216, 14.491], [6.078, 8.81, 10.525], [8.201, 5.135, 7.068], [9.337, 1.757, 5.638], [6.716, 5.608, 6.499], [2.84, 8.213, 14.33], [8.079, 3.522, 7.096], [2.84, 0.066, 7.27], [6.01, 0.874, 8.261], [6.014, 5.42, 10.316], [5.057, 2.26, 5.919], [9.622, 5.495, 6.298], [9.69, 1.668, 10.536], [6.542, 1.565, 11.168], [3.342, 8.028, 7.546], [1.396, 0.926, 5.191], [5.08, 5.308, 6.486], [4.346, 8.236, 13.641], [6.637, 6.462, 13.826], [7.493, 1.018, 7.582], [5.305, 9.398, 14.159], [2.827, 2.324, 12.08], [1.676, 6.366, 6.086], [3.725, 4.414, 10.387], [7.421, 8.398, 11.414], [9.896, 2.96, 9.495], [4.261, 6.503, 5.688], [3.583, 9.535, 9.701], [7.753, 6.509, 14.949], [0.707, 5.04, 6.435], [0.587, 5.822, 12.055], [0.707, 1.94, 7.463], [0.07, 1.941, 11.864], [5.08, 1.998, 7.532], [6.467, 5.037, 13.058], [8.528, 5.074, 22.166], [3.297, 8.213, 17.798], [8.858, 10.528, 16.081], [3.276, 2.487, 23.271], [6.776, 2.488, 23.273], [4.901, 3.212, 16.55], [5.025, 6.436, 23.646], [1.448, 9.436, 18.066], [-0.262, 10.699, 18.177], [4.95, 7.864, 19.846], [8.555, 7.785, 19.567], [-0.162, 1.494, 16.394], [-0.228, 9.21, 21.89], [8.529, 3.631, 23.695], [3.276, 9.209, 21.887], [1.436, 2.976, 16.078], [6.818, 2.837, 18.166], [3.28, 6.488, 21.688], [3.438, 5.431, 17.937], [10.012, 5.423, 17.776], [6.77, 9.208, 21.888], [8.52, 10.322, 22.173], [6.774, 6.489, 21.688], [8.521, 1.188, 23.646], [1.492, 5.343, 19.784], [-0.222, 6.755, 19.42], [5.024, 10.326, 22.176], [6.78, 3.959, 21.88], [1.525, 3.629, 23.689], [-0.379, 1.417, 19.696], [5.069, 10.538, 20.066], [5.06, 4.022, 18.362], [8.598, 5.316, 20.024], [-0.224, 6.49, 21.686], [5.028, 5.076, 22.164], [5.025, 1.191, 23.652], [-0.227, 7.733, 23.276], [8.439, 10.591, 19.995], [3.274, 7.734, 23.276], [2.898, 2.904, 18.389], [8.52, 8.877, 23.7], [4.978, 5.362, 20.043], [8.54, 3.99, 18.368], [1.517, 7.942, 19.688], [6.782, 6.722, 19.509], [-0.226, 2.486, 23.27], [1.524, 6.434, 23.642], [3.278, 3.958, 21.878], [1.524, 1.187, 23.643], [-0.228, 1.239, 21.686], [6.558, 8.075, 17.893], [6.78, 1.421, 19.609], [6.771, 7.733, 23.277], [8.783, 2.93, 16.533], [1.485, 4.373, 17.658], [1.524, 10.321, 22.171], [5.032, 9.26, 18.409], [3.216, 6.73, 19.547], [3.675, 10.813, 17.952], [0.108, 2.915, 18.443], [1.59, 0.342, 19.908], [1.557, 10.662, 16.462], [3.282, 1.239, 21.689], [1.524, 8.877, 23.699], [3.414, 1.413, 19.606], [8.497, 2.611, 19.888], [6.772, 1.239, 21.689], [-0.224, 3.959, 21.876], [5.021, 8.88, 23.705], [1.528, 5.073, 22.164], [8.524, 6.436, 23.644], [5.027, 3.633, 23.691], [6.789, 5.277, 18.109], [8.45, 9.343, 17.923], [5.028, 6.863, 14.275], [3.409, 6.634, 16.055], [9.966, 6.366, 15.465], [7.282, 0.772, 14.209], [9.307, 10.219, 13.878], [5.049, 2.591, 19.847], [1.219, 9.803, 12.814], [-0.138, 1.462, 14.468], [3.252, 1.724, 16.255], [0.817, 3.183, 13.585], [6.179, 3.083, 11.52], [6.549, 10.759, 17.873], [-0.041, 8.1, 17.64], [4.87, 1.282, 14.815], [8.125, 1.51, 10.931], [6.834, 1.841, 16.161], [1.72, 0.558, 11.143]]}, "notes_on_the_results": {"known_limit": "Where our DFT code holds a lanthanide's 4f shell in the core, it uses pslibrary's PAW files with an added f projector. That projector was set by agreement with VASP, so a repeat in VASP isn't wholly independent. "}, "run_times": ["melt and quench of 2 cells with the learned potential PET-MAD, 64 runs (163 atoms): 2,611 to 8,496 s each on 4 vCPUs (AMD EPYC, Intel Xeon).", "r²SCAN relaxation in our DFT code, 128 runs (163 atoms): 133 to 1,072 s each on 16 vCPUs (AMD EPYC, Intel Xeon).", "HSE06 single point in our DFT code, 4 runs (163 atoms): 507 to 1,267 s each on 16 vCPUs (AMD EPYC, Intel Xeon)."]}